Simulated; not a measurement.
{"formula": "SrAl2S4", "space_group": "Cccm", "property": "band gap under pressure", "method": {"name": "r²SCAN, from cells of slightly less and more volume with the shape and atoms relaxed, at 0 K", "program": "dft", "known_error": "In our tests of r²SCAN on nine mostly stiff crystals without moments, the gap's dE/d ln V was on average 1.0 eV from the measured one and its dE/dP 7 meV per GPa, though a soft crystal's error per GPa can be many times that."}, "notes": ["The remaining notes are on the crystal's structure and ground state.", "A real form can lie above another if it is made at high pressure or temperature. DFT can also misrank two forms, as r²SCAN puts rutile above anatase, and hcp Co above bcc.", "The gap in r²SCAN is typically 20 to 30% too narrow, by our tests."], "caution": "The crystal's structure or ground state is in some doubt; see the notes after the results.", "structure": {"cell": {"a": 5.936, "b": 10.555, "c": 10.584}, "sites": [["Sr", "4a", 0, 0, 0.25], ["Al", "8l", 0.001, 0.2606, 0], ["S", "8k", 0.25, 0.25, 0.1614], ["S", "8l", 0.2337, 0.911, 0]], "relaxed_in": "r²SCAN", "starting_structure": "a calculated one from the Materials Project"}, "values": {"gap_slope_with_pressure_meV_per_GPa": -34.4, "gap_slope_with_log_volume_eV": 1.32, "least_direct_gap_slope_with_log_volume_eV": 1.11, "hydrostatic_bulk_modulus_GPa": 38.5}, "ground_state": {"method": "r²SCAN", "program": "dft", "energy_above_hull_meV_per_atom": 9, "band_gap_eV": 4.36, "magnetic_order": "none"}, "notes_on_the_results": {"notes": ["With 2% less and more volume (steps of 0.02 in ln V), and the shape and atoms relaxed, the pressure changes by +0.81 and −0.73 GPa, which is a bulk modulus of 38.5 GPa. Each 1% of volume changes a by 0.17%, b by 0.43% and c by 0.40%.", "The r²SCAN gap changes by −29 meV when squeezed and by +24 meV when stretched, so dE/d ln V is 1.32 eV and dE/dP is −34.4 meV per GPa.", "The least direct gap changes by −24 meV when squeezed and by +20 meV when stretched, so its dE/d ln V is 1.11 eV and its dE/dP is −28.8 meV per GPa.", "The remaining notes are on the crystal's structure and ground state.", "The crystal lies 9 meV per atom above another structure of this formula, one from the Materials Project in space group Fddd."]}, "run_times": {"this_property": ["r²SCAN relaxation in a fixed cell, 6 runs (14 atoms, 120 k-points): from 5 s (3 steps) to 12 s (4 steps) on 16 vCPUs (AMD EPYC), summing to 45 s.", "r²SCAN single point with band energies, 3 runs (14 atoms, 32 k-points, bands at 54 k-points): 7 to 10 s each on 16 vCPUs (AMD EPYC), summing to 25 s.", "Together these used 19 vCPU-minutes."]}}